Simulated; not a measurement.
{"formula": "V2O5", "space_group": "Pmmn", "property": "second-order optical susceptibility", "method": {"name": "the symmetry of the structure as r²SCAN+rVV10 relaxed it, within 0.03 Å", "program": "dft", "known_error": "It is exact for that structure, but the relaxation can lose a weak distortion, and can't find one that the starting structure's symmetry forbids."}, "notes": ["The remaining notes are on the crystal's structure and ground state.", "A real form can lie above another if it is made at high pressure or temperature. DFT can also misrank two forms, as r²SCAN puts rutile above anatase, and hcp Co above bcc.", "In our tests on thirteen oxides of pentavalent V, the gap in r²SCAN was from 13% narrower than the measured one to 30% wider, and more often wider."], "caution": "The crystal's structure or ground state is in some doubt; see the notes after the results.", "values": {"powder_d_pm_per_V": 0.0, "largest_d_with_pump_and_harmonic_polarised_alike_pm_per_V": 0.0}, "structure": {"origin_choice": 2, "cell": {"a": 3.535, "b": 11.563, "c": 4.222}, "sites": [["V", "4e", 0.25, 0.1018, 0.1119], ["O", "2a", 0.25, 0.25, 0.0065], ["O", "4e", 0.25, 0.1032, 0.4853], ["O", "4e", 0.25, 0.5687, 0.9962]], "relaxed_in": "r²SCAN+rVV10", "starting_structure": "a measured one from the Crystallography Open Database"}, "ground_state": {"method": "r²SCAN+rVV10", "program": "dft", "energy_above_hull_meV_per_atom": 13, "magnetic_order": "none"}, "notes_on_the_results": {"notes": ["It is zero, since the crystal has an inversion centre.", "The remaining notes are on the crystal's structure and ground state.", "The crystal's relaxation began in space group Pmn2_1 with 14 atoms in the primitive cell, and ended within 0.03 Å of the higher symmetry of space group Pmmn.", "The crystal lies 13 meV per atom above another structure of this formula, one from our own calculations in space group P4/n."]}}